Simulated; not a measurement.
{"formula": "Pd6InSb", "space_group": "P4/mmm", "property": "relaxed structure and formation energy", "method": {"name": "r²SCAN", "program": "dft", "known_error": "On alloys and other crystals with few anions or none in our tests, it missed measured formation enthalpies by 0.05 eV per atom and volumes by 1.5% on average. Its competing phases and elements may have used any of our builds. Put on one zero, their energies agreed within 0.13 meV per atom in nine of ten, but about one magnetic run in fifty ended in another state."}, "notes": ["A learned potential took the relaxation's first steps, and DFT finished it. No distortion of lower symmetry was looked for, except any that an order of spins or orbitals brings, so the crystal may be unstable against one.", "The values with spin–orbit coupling rest on a further run, with no atom moved. All the others leave it out.", "The hull is built from a list of measured and predicted phases of these elements, in the same method. Most of those were relaxed by a learned potential and then loosely by DFT, which in a few left the potential's cell as it was.", "In our tests the cohesive energies of 22 transition metals missed by 0.4 eV per atom on average, and a compound carries its elements' errors in proportion.", "The states at the Fermi level are averaged over about 0.1 eV.", "A label such as Pd1 counts that element's sites, in the structure's order.", "The formation energy is relative to fcc Pd (ferromagnetic in r²SCAN, unlike the real metal; the moments lower that metal by about 10 meV per Pd atom), tetragonal In and rhombohedral Sb."], "values": {"formation_energy_eV_per_atom": -0.46, "energy_above_hull_meV_per_atom": 4, "cohesive_energy_eV_per_atom": 4.15, "band_gap_eV": 0.0, "states_at_fermi_level_per_eV_per_atom": 0.16, "unenhanced_sommerfeld_coefficient_mJ_per_K2_per_mol_of_atoms": 0.38, "density_g_per_cm3": 11.3, "volume_Å3_per_atom": 16.07, "magnetic_order": "none", "formation_energy_with_spin_orbit_eV_per_atom": -0.456, "band_gap_with_spin_orbit_eV": 0.0, "states_at_fermi_level_with_spin_orbit_per_eV_per_atom": 0.16, "dimensions_of_bonding": 3, "is_polar": false, "nearest_neighbours_Å": {"Pd–Pd": 2.82, "Pd–Sb": 2.82, "Pd–In": 2.83}, "neighbours": {"Pd1": "4 In at 2.83 Å and 8 Pd at 2.84 Å [cuboctahedron]", "Pd2": "8 Pd at 2.82 Å and 4 Sb at 2.83 Å [cuboctahedron]", "Pd3": "8 Pd (2 at 2.82, 4 at 2.83 and 2 at 2.84 Å), 2 Sb at 2.82 Å and 2 In at 2.84 Å [cuboctahedron]", "In": "12 Pd (4 at 2.83 and 8 at 2.84 Å) [cuboctahedron]", "Sb": "12 Pd (8 at 2.82 and 4 at 2.83 Å) [cuboctahedron]"}, "lowest_mixture_of_other_formulas": [{"formula": "Pd3In", "space_group": "I4/mmm", "share_of_atoms": 0.5, "formation_energy_eV_per_atom": -0.503, "structure_is_from": "the Materials Project"}, {"formula": "Pd20Sb7", "space_group": "R-3", "share_of_atoms": 0.45, "formation_energy_eV_per_atom": -0.439, "structure_is_from": "the Materials Project"}, {"formula": "Pd5Sb", "space_group": "C2/m", "share_of_atoms": 0.05, "formation_energy_eV_per_atom": -0.315, "structure_is_by_analogy": true}], "energy_above_that_mixture_meV_per_atom": 4}, "structure": {"cell": {"a": 4.003, "c": 8.024}, "sites": [["Pd", "1a", 0, 0, 0], ["Pd", "1b", 0, 0, 0.5], ["Pd", "4i", 0, 0.5, 0.252], ["In", "1c", 0.5, 0.5, 0], ["Sb", "1d", 0.5, 0.5, 0.5]], "relaxed_in": "r²SCAN", "before_relaxation": {"source": "a guess, made by putting other elements into a known structure and scaling its cell", "space_group": "P4/mmm", "cell": {"a": 4.07, "c": 8.104}, "sites": [["Pd", "1a", 0, 0, 0], ["Pd", "1b", 0, 0, 0.5], ["Pd", "4i", 0, 0.5, 0.2433], ["In", "1c", 0.5, 0.5, 0], ["Sb", "1d", 0.5, 0.5, 0.5]]}}, "notes_on_the_results": {"notes": ["No lower state came from starting with parallel spins.", "Its electrons could fill whole bands, but these overlap the next by at least 0.98 eV."]}, "run_times": {"relaxation_and_ground_state": ["The learned potential PET-MAD, first guess at the structure, which DFT may not use (8 atoms): 15 s on 4 vCPUs (AMD EPYC).", "r²SCAN single point, 5 runs (8 atoms): from 10 s (294 k-points, light settings) to 20 s (648 k-points) on 4 vCPUs (Intel Xeon), summing to 74 s.", "r²SCAN relaxation (8 atoms, 294 k-points, 5 steps): 23 s on 4 vCPUs (Intel Xeon).", "r²SCAN single point with band energies (8 atoms, 384 k-points, bands at 160 k-points): 29 s on 4 vCPUs (Intel Xeon).", "r²SCAN single point with density of states (8 atoms, 144 k-points, 1,152-point k-mesh for the density of states): 25 s on 4 vCPUs (Intel Xeon).", "r²SCAN+SOC single point with density of states (8 atoms, 144 k-points, 1,152-point k-mesh for the density of states): 11 s on 16 vCPUs (AMD EPYC).", "Together these used 14 vCPU-minutes."]}}